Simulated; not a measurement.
{"series": "A molecule breaks one of a surface atom's bonds (the proton's relay: none; the surface: Ge(111), with one Cl on each top Ge atom; the site: 1; the bond: to *Ge (a back bond); the atom's end groups: Cl; the atom's bonds to the solid: 3)", "what_changes": "the etchant", "about": "These values are gathered from the members' own records, and the series may have further members that aren't given here. A pair of members is compared in the methods that have both. The methods disagree on it if two put it in opposite orders, each by more than any stated margin, and it's otherwise too close to tell if one is within that margin. Signs are counted likewise. A percentage is null where the mean size is within the margin. Agreement between methods doesn't show that they're right.", "quantities": [{"quantity": "the adsorption energy, in eV", "methods_and_checks": ["Plane-wave PAW DFT on slabs in the DFT code, with no zero-point terms. A learned potential proposed the structures, r²SCAN+rVV10 converged them, and any other method is a single point on those. Where 17 saddles from the same search were set against experiments, mostly for small molecules on silicon and metals, r²SCAN+rVV10's energy from the gas was off by 0.38 eV on average (70% of their mean size), and too low in 16. Against seven measured activation energies of eliminations from silanes, halodisilanes and germanes in the gas, r²SCAN+rVV10 with zero-point terms was off by 0.18 eV on average (8%), and missed our mark on the changes between like reactions (0.28 eV off, or about 100% of their mean size). On those molecules ωB97M-V (7%) and CCSD(T) (5%) met our marks. The highest step of one atom's removal didn't predict the measured activation energies of eight whole etches of Si and SiO₂, and missed our mark. Three of those, all by halogens or their atoms, had a stage for which no path to a stable product was found, and the other five were off by 0.8 eV on average (about 80%). RPBE has no dispersion term, so can put a state that dispersion binds, as it does a large adsorbed molecule, far too high. The methods' agreement is therefore also counted without it."], "members": [{"member": "Cl₂", "note": "Its own record lists a doubt. A search for the etchant's first reaction there has a record of its own. In its product one of the etchant's halogens bridges two atoms.", "r²SCAN+rVV10": -0.17, "HSE06-D3(BJ)": -0.18, "rev-vdW-DF2": -0.15, "RPBE": 0.1}, {"member": "HCl", "r²SCAN+rVV10": -0.15, "HSE06-D3(BJ)": -0.16, "rev-vdW-DF2": -0.13, "RPBE": 0.05, "ωB97M-V": -0.15}], "agreement": {"margin": 0.03, "all methods but RPBE": {"on_each_member's_sign": {"agree": 2, "disagree": 0}, "on_each_pair's_order": {"agree": 0, "disagree": 0, "too_close_to_tell": 1}}, "all methods": {"on_each_member's_sign": {"agree": 0, "disagree": 2}, "on_each_pair's_order": {"agree": 0, "disagree": 0, "too_close_to_tell": 1}}, "HSE06-D3(BJ) against r²SCAN+rVV10": {"on_each_member's_sign": {"agree": 2, "disagree": 0}, "on_each_pair's_order": {"agree": 0, "disagree": 0, "too_close_to_tell": 1}, "mean_difference": -0.01, "mean_absolute_difference_as_percent_of_the_mean_size": 6.2, "mean_absolute_difference_in_changes_between_members_as_percent_of_their_mean_size": null}, "rev-vdW-DF2 against r²SCAN+rVV10": {"on_each_member's_sign": {"agree": 2, "disagree": 0}, "on_each_pair's_order": {"agree": 0, "disagree": 0, "too_close_to_tell": 1}, "mean_difference": 0.02, "mean_absolute_difference_as_percent_of_the_mean_size": 12.5, "mean_absolute_difference_in_changes_between_members_as_percent_of_their_mean_size": null}, "RPBE against r²SCAN+rVV10": {"on_each_member's_sign": {"agree": 0, "disagree": 2}, "on_each_pair's_order": {"agree": 0, "disagree": 0, "too_close_to_tell": 1}, "mean_difference": 0.235, "mean_absolute_difference_as_percent_of_the_mean_size": 146.9, "mean_absolute_difference_in_changes_between_members_as_percent_of_their_mean_size": null}}}, {"quantity": "the reaction energy, in eV", "methods_and_checks": ["Plane-wave PAW DFT on slabs in the DFT code, with no zero-point terms. A learned potential proposed the structures, r²SCAN+rVV10 converged them, and any other method is a single point on those. Where 17 saddles from the same search were set against experiments, mostly for small molecules on silicon and metals, r²SCAN+rVV10's energy from the gas was off by 0.38 eV on average (70% of their mean size), and too low in 16. Against seven measured activation energies of eliminations from silanes, halodisilanes and germanes in the gas, r²SCAN+rVV10 with zero-point terms was off by 0.18 eV on average (8%), and missed our mark on the changes between like reactions (0.28 eV off, or about 100% of their mean size). On those molecules ωB97M-V (7%) and CCSD(T) (5%) met our marks. The highest step of one atom's removal didn't predict the measured activation energies of eight whole etches of Si and SiO₂, and missed our mark. Three of those, all by halogens or their atoms, had a stage for which no path to a stable product was found, and the other five were off by 0.8 eV on average (about 80%). RPBE has no dispersion term, so can put a state that dispersion binds, as it does a large adsorbed molecule, far too high. The methods' agreement is therefore also counted without it."], "members": [{"member": "Cl₂", "note": "Its own record lists a doubt. A search for the etchant's first reaction there has a record of its own. It's to the lowest product found. In the lowest product Cl74 lies 2.4 Å under Ge46, where it may not get directly from the gas. In the lowest product one of the etchant's atoms bridges two others.", "r²SCAN+rVV10": 0.16, "HSE06-D3(BJ)": 0.21, "rev-vdW-DF2": 0.16, "RPBE": 1.46}, {"member": "HCl", "r²SCAN+rVV10": 1.14, "HSE06-D3(BJ)": 1.2, "rev-vdW-DF2": 1.18, "RPBE": 2.05, "ωB97M-V": 1.09}], "agreement": {"margin": 0.03, "all methods but RPBE": {"on_each_member's_sign": {"agree": 2, "disagree": 0}, "on_each_pair's_order": {"agree": 1, "disagree": 0}}, "all methods": {"on_each_member's_sign": {"agree": 2, "disagree": 0}, "on_each_pair's_order": {"agree": 1, "disagree": 0}}, "HSE06-D3(BJ) against r²SCAN+rVV10": {"on_each_member's_sign": {"agree": 2, "disagree": 0}, "on_each_pair's_order": {"agree": 1, "disagree": 0}, "mean_difference": 0.055, "mean_absolute_difference_as_percent_of_the_mean_size": 8.5, "mean_absolute_difference_in_changes_between_members_as_percent_of_their_mean_size": 1.0}, "rev-vdW-DF2 against r²SCAN+rVV10": {"on_each_member's_sign": {"agree": 2, "disagree": 0}, "on_each_pair's_order": {"agree": 1, "disagree": 0}, "mean_difference": 0.02, "mean_absolute_difference_as_percent_of_the_mean_size": 3.1, "mean_absolute_difference_in_changes_between_members_as_percent_of_their_mean_size": 4.1}, "RPBE against r²SCAN+rVV10": {"on_each_member's_sign": {"agree": 2, "disagree": 0}, "on_each_pair's_order": {"agree": 1, "disagree": 0}, "mean_difference": 1.1, "mean_absolute_difference_as_percent_of_the_mean_size": 170.0, "mean_absolute_difference_in_changes_between_members_as_percent_of_their_mean_size": 39.8}}}]}